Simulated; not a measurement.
{"formula": "Ag3AsS4", "space_group": "Pmn2_1", "property": "point defect", "of": {"defect": "S vacancy", "site": ["S", "2a", 0, 0.1029, 0.6101]}, "method": {"name": "r²SCAN supercell at one k-point, searched from several starting structures in PBEsol, corrected for its size, and set against HSE06's band edges", "program": "VASP 6.6.1, with our DFT code for the band edges and the permittivity, and pydefect 0.10.1 for the correction", "known_error": "Seven anion vacancies' levels were 0.6 eV from measured ones on average; formation energies were 0.5 eV off for Schottky and Frenkel pairs, nearly all in halides, and a like calculation of neutral oxygen vacancies was 0.8 eV off."}, "notes": ["Only the nearest neighbours are listed, so longer bonds may be left out.", "The remaining notes are on the crystal's structure and ground state.", "r²SCAN puts Cu's and Ag's filled d levels too high, so such a compound's gap is typically 0.6 to 1.1 eV too narrow, and can close."], "caution": "Some of these results are doubtful; see the notes after them.", "structure": {"cell": {"a": 7.817, "b": 6.987, "c": 6.615}, "sites": [["Ag", "2a", 0, 0.1495, 0], ["Ag", "4b", 0.2327, 0.3096, 0.46], ["As", "2a", 0, 0.8143, 0.4792], ["S", "2a", 0, 0.1029, 0.6101], ["S", "2a", 0, 0.8132, 0.1485], ["S", "4b", 0.2294, 0.6592, 0.5839]], "relaxed_in": "r²SCAN", "starting_structure": "a measured one from the Crystallography Open Database"}, "values": {"host_band_gap_eV": 1.56, "stable_charges": [0], "further_charges_may_be_stable": true, "transition_levels": [], "formation_energy_with_fermi_level_at_valence_band_top_eV": {"0": 0.61}, "formation_energy_with_fermi_level_in_mid_gap_eV": 0.61, "growth_for_these_energies": {"favours_the_defect": "most", "chemical_potentials_from_elements_at_0_K_eV": {"S": -0.02}, "in_equilibrium_with": ["solid Ag₃AsS₃ from the Materials Project"]}, "opposite_growth": {"chemical_potentials_from_elements_at_0_K_eV": {"S": 0.0}, "in_equilibrium_with": ["elemental S"], "adds_to_formation_energy_eV": 0.02}}, "ground_state": {"method": "r²SCAN", "program": "our DFT code", "energy_above_hull_meV_per_atom": 0, "magnetic_order": "none"}, "notes_on_the_results": {"notes": ["Charges from +2 to 0 were calculated, in a supercell of 48 atoms whose images lie 9.6 Å apart. There, at one mean-value k-point, away from Γ, VASP relaxed eight defect structures with PBEsol, and then, with r²SCAN, the best at each charge that the defect held. A relaxation stops, often at its first step in the second functional, once it is predicted to gain under 4 meV more in the first or 8 meV in the second, and that gain is counted. One that runs out of steps may have up to 50 meV left. The size correction (after Kumagai and Oba) uses a static permittivity of 9.7 to 10.3 by axis. Of three sites it is on the one that is lowest at a charge of +2, by 0.22 and 0.24 eV in PBEsol. Its other charges were started only there, and on another site its levels may differ.", "Aligned by the mean electrostatic potential, HSE06's valence-band top lies 0.47 eV below r²SCAN's, and its conduction-band bottom 0.25 eV above r²SCAN's, whose gap is 0.84 eV with the supercell's settings. Unless it is said below, a deep level stays put while those edges move, so its depth changes by that edge's shift.", "The defect is neutral at every Fermi level, with no level in the gap.", "At a charge of 0, one Ag atom nearby moves 1.0 Å away from the site, and then has 3 S at 2.47 Å, while 2 other Ag atoms move 0.5 to 0.8 Å away from the site.", "No run was made at a negative charge, since the search stops where PBEsol shows no level of the defect's own for more electrons, so such a state isn't ruled out."]}, "run_times": {"this_property": ["Our DFT code, r²SCAN single point (16 atoms, 36 k-points): 10 s on 4 vCPUs (AMD EPYC).", "Our DFT code, HSE06 single point with band energies (16 atoms, 54 k-points, bands at 2 k-points): 3.8 min on 16 vCPUs (AMD EPYC).", "Our DFT code, r²SCAN single point with band energies (16 atoms, 54 k-points, bands at 4 k-points): 17 s on 4 vCPUs (AMD EPYC).", "Our DFT code, r²SCAN DFPT Γ-point phonons, permittivity and Born charges with their ground state (16 atoms, 72 k-points, 294-point k-mesh for the density and further k-points of its own for the field's response): 5.4 min on 16 vCPUs (AMD EPYC).", "pydefect, finite-size charge corrections, 5 runs: 2 to 3 s each on 4 vCPUs (AMD EPYC), summing to 12 s.", "Its runs, timed or not, include those on the perfect crystal, and any on an element, but not those behind its hull of competing phases."]}}